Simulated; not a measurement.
{"formula": "TcHBrCl6", "space_group": "P1", "property": "effective masses", "method": {"name": "r²SCAN+rVV10 without spin–orbit coupling or phonons, as the bare bands' conductivity masses, averaged over each edge's carriers at 300 K", "program": "The DFT code and BoltzTraP2 26.3.1"}, "notes": ["A carrier's mass is the harmonic mean over directions.", "The distance to the next band is the least at one k-point, among the states within 0.1 eV of the edge.", "The moments are held in their order, which a real crystal may have lost at 300 K. Another order, even of nearly the same energy, can halve or double a heavy mass.", "Values are capped at 50 mₑ. A heavier mass is only rough, and the interpolation's noise can make it far too light.", "The remaining notes are on the crystal's structure and ground state.", "Without a U, the gap in r²SCAN+rVV10 of a compound with moments on an open d shell can be several times too narrow.", "r²SCAN+rVV10 can choose the wrong magnetic order, or give one to a crystal that really has none."], "caution": "Some of these results are doubtful; see the notes after them.", "values": {"electron_mass_mₑ": 16, "electron_masses_by_direction_mₑ": {"at 9° from [01−1]": 7.5, "at 12° from [111]": 27, "at 26° from [1−1−1]": "over 50"}, "electron_density_of_states_mass_mₑ": 11, "effective_density_of_conduction_states_at_300_K_per_cm3": 8.8e+20, "distance_to_the_next_conduction_band_of_its_spin_eV": 0.04, "hole_mass_mₑ": 19, "hole_masses_by_direction_mₑ": {"at 25° from [01−1]": 10, "at 27° from [10−1]": 19, "at 5° from [111]": "over 50"}, "hole_density_of_states_mass_mₑ": 13, "effective_density_of_valence_states_at_300_K_per_cm3": 1.2e+21, "distance_to_the_next_valence_band_of_its_spin_eV": 0.22}, "structure": {"cell": {"a": 6.146, "b": 6.155, "c": 7.194, "alpha": 89.15, "beta": 86.91, "gamma": 59.92}, "sites": [["Tc", "1a", 0, 0, 0], ["H", "1a", 0.5011, 0.0166, 0.0292], ["Br", "1a", 0.8277, 0.3262, 0.504], ["Cl", "1a", 0.0105, 0.7125, 0.802], ["Cl", "1a", 0.2544, 0.7221, 0.2095], ["Cl", "1a", 0.3276, 0.015, 0.8346], ["Cl", "1a", 0.6339, 0.0211, 0.1794], ["Cl", "1a", 0.683, 0.338, 0.8213], ["Cl", "1a", 0.957, 0.3472, 0.1878]], "relaxed_in": "r²SCAN+rVV10", "starting_structure": "a calculated one from the Alexandria database"}, "ground_state": {"method": "r²SCAN+rVV10", "program": "dft", "energy_above_hull_meV_per_atom": 32, "magnetic_order": "antiferromagnetic"}, "notes_on_the_results": {"notes": ["Electrons: 7.48 mₑ at 9° from [01−1], 27.2 at 12° from [111] and 52 at 26° from [1−1−1], with a harmonic mean of 15.8. Their density-of-states mass, with all bands and valleys, is 10.7 mₑ. At the edge's own wavevector, the next band of its spin lies 0.17 eV higher. Among the states within 0.1 eV of the edge, that vertical distance falls to about 0.04 eV.", "Holes: 9.98 mₑ at 25° from [01−1], 19.1 at 27° from [10−1] and 110 at 5° from [111], with a harmonic mean of 18.5. Their density-of-states mass, with all bands and valleys, is 12.9 mₑ. At the edge's own wavevector, the next band of its spin lies 0.34 eV lower. Among the states within 0.1 eV of the edge, that vertical distance falls to about 0.22 eV.", "The gap of these bands, 1.56 eV, is well under HSE06's, 2.67, so their edges may be other states than the real ones, or have other shapes.", "The magnetic cell is twice as large as the crystal's primitive cell. That folds the bands, so the next band can be the same one, brought from another wavevector.", "The remaining notes are on the crystal's structure and ground state.", "The crystal's relaxation moved far from the starting structure."], "on_the_method": {"known_error": "We have no test on magnets or on bands as narrow as its electrons' and holes', whose masses depend strongly on the functional, and whose real carriers often hop as small polarons."}}, "run_times": {"this_property": ["r²SCAN+rVV10 single point with band energies, 4 runs (18 atoms, 90 k-points, spin-polarised): from 83 s (bands at 62 k-points) to 2.7 min (bands at 320 k-points) on 16 vCPUs (Intel Xeon), summing to 8.2 min.", "BoltzTraP2, band interpolation and Boltzmann transport (18 atoms, 12 bands, 332 irreducible k-points): 5 s on 4 vCPUs (AMD EPYC).", "Together these used 2.2 vCPU-hours."]}}